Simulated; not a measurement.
{"material": "amorphous SiO₂/largely crystalline HfO₂ with an oxide layer of 75% Mg and 25% Ba", "family": "dipole layers between amorphous silica and largely crystalline hafnia", "design": {"dopant": "Mg", "codopant": "Ba", "share": 25}, "added_cations_1e14_per_cm2": {"Ba": 1.81, "Mg": 5.44}, "method": "Learned potentials made this structure. NEP89 quenched the two films, and PET-MAD relaxed them, and then, with every mass set to 25 u, melted the middle of the stack at 5000 K, held it at 3200 K for 4.5 ps, cooled it to 1400 K in 9 ps and then to 100 K, and relaxed it. r²SCAN at 500 eV (PAW, Γ point, dipole correction) then relaxed it for up to 12 steps, towards 0.12 eV/Å. Atoms tagged 0 stayed where the potentials put them, and those tagged 2 moved as one body. The undoped stacks' and crystalline oxides' values were calculated beforehand in the DFT code, with the same PAW files. A threshold shift is the vacuum step of a blank, which is the same stack with a layer of HfO₂, less this stack's.", "check_against_measurements": "This method missed its check: for six elements, differences between mean shifts were 0.32 V off, where 0.25 was allowed and predicting no change gives 0.44. That supports a large change's direction, and not its size. The other quantities are unchecked. No measured shift was compared for Ba.", "limits": "There is no silicon channel, gate metal or fixed charge, and the layer was put at the interface by hand. The potentials have no explicit long-range electrostatics. PET-MAD's energies favour large dipoles more than r²SCAN's do, so it probably exaggerates differences between layers. The slab's free faces can set its gap. The melt's height is fixed by an assumed volume for each oxide, which the added thickness mostly repeats.", "note": "This is one small glass. Its step scatters from glass to glass by 0.6 to 1.2 V, depending on the layer, so only the mean of many is a prediction. A state's shares are as the DFT code divides it among the atoms, and another division would give other shares.", "zero_of_the_shifts": "The blank only adds HfO₂ to HfO₂, which should shift nothing, yet its vacuum step lies 0.26 ± 0.05 V from that of the stack with no layer, for an unknown cause. So the zero of these shifts is unsure by about that much, and those from the blank were mostly more negative than the measured ones.", "threshold_shift_of_all_cells_V": {"mean": -0.705, "standard_error": 0.079, "cells": 128, "mean_from_the_stack_with_no_layer": -0.441}, "r2SCAN": {"vacuum_step_hafnia_less_silica_eV": -0.487, "slab_gap_eV": 3.81, "highest_filled_state_shares": {"O": 0.95, "Si": 0.0, "Hf": 0.05, "Mg": 0.0, "Ba": 0.0}, "lowest_empty_state_shares": {"O": 0.5, "Si": 0.02, "Hf": 0.43, "Mg": 0.03, "Ba": 0.01}, "threshold_shift_V": -0.895, "largest_force_left_eV_per_angstrom": 0.141, "dopants": {"Ba": {"effective_coordination_number": 6.81, "oxygen_bond_angstrom": 2.771, "share_of_its_oxygens_on_Si": 0.53, "share_of_its_oxygens_on_Hf": 0.6}, "Mg": {"effective_coordination_number": 4.17, "oxygen_bond_angstrom": 2.024, "share_of_its_oxygens_on_Si": 0.62, "share_of_its_oxygens_on_Hf": 0.52}}, "Si_O_Si_bridges": 42, "oxygens_on_one_Si": 12, "O_O_bonds": 0}, "structure_from_the_learned_potentials": {"cell_angstrom": [10.5, 10.5, 29.0], "elements": "O O O O O O O O Si O Si O O O Si O Si O O Si O Si O O Si Si Si O O O Si O O O Si O Si O O O Si O O O O O O O O Si Si Si Si O Si O O O O Si O O Si O Si O Si O O O Si Si Hf O O Hf Hf O O O O Hf O O O O O Hf O Hf O O O O Hf O O Hf O Hf O Hf O O O O O O Hf O O O O Hf Hf Hf O Hf O O Hf O O O Hf O Hf O O O Hf Hf O O Hf O Hf O O O Hf O Hf O O Mg O Mg Mg Mg O Ba O Mg O O O Mg Ba O", "tags": "0010101011011011001010000001111001010101011010001010001011110011101010112121222212122121111211212112121222112222121121221121221221221121111212111111111111111111", "positions_angstrom": [[5.346, 7.885, 5.803], [6.791, 5.822, 6.204], [6.085, 0.566, 10.574], [0.037, 2.566, 7.019], [4.607, 5.178, 11.125], [3.437, 4.273, 8.438], [0.918, 6.04, 14.57], [1.665, 0.792, 6.051], [3.4, 5.31, 12.306], [0.102, 0.842, 12.158], [1.586, 2.216, 6.813], [7.231, 4.916, 10.217], [2.06, 8.469, 14.848], [2.336, 8.826, 7.55], [7.221, 10.233, 9.716], [1.696, 3.215, 10.307], [7.77, 0.373, 6.652], [4.191, 5.452, 6.18], [6.652, 5.29, 12.789], [1.474, 7.513, 8.026], [4.048, 1.186, 12.314], [8.383, 5.905, 6.473], [7.542, 0.557, 8.247], [5.347, 9.317, 8.0], [9.937, 8.491, 6.263], [5.214, 8.133, 9.114], [2.143, 9.734, 6.188], [0.06, 3.486, 12.331], [2.186, 8.881, 11.98], [4.102, 8.229, 10.258], [9.267, 10.232, 12.122], [5.153, 6.782, 8.199], [8.458, 3.424, 8.339], [4.178, 2.284, 9.951], [2.932, 2.97, 9.253], [2.314, 10.232, 9.896], [5.375, 6.476, 6.602], [3.697, 6.673, 13.134], [8.534, 5.994, 8.098], [4.319, 2.675, 15.902], [9.028, 3.075, 6.841], [6.229, 4.82, 15.313], [9.962, 4.814, 10.127], [8.937, 9.77, 6.353], [10.3, 4.252, 16.227], [9.098, 7.178, 5.727], [3.725, 9.862, 5.747], [1.899, 6.135, 7.246], [8.617, 10.202, 10.624], [8.52, 4.809, 9.209], [10.051, 5.646, 15.396], [2.922, 4.879, 7.007], [5.168, 9.394, 6.371], [10.449, 7.977, 7.718], [7.943, 1.612, 14.228], [0.84, 8.941, 5.484], [6.675, 8.648, 9.801], [9.794, 8.917, 12.867], [8.096, 0.475, 13.038], [0.218, 2.133, 13.202], [6.382, 10.398, 5.938], [2.355, 1.893, 8.2], [2.516, 8.737, 10.375], [6.025, 2.979, 11.587], [7.315, 4.643, 14.154], [8.192, 1.866, 6.144], [5.092, 1.725, 11.143], [2.261, 3.598, 6.215], [1.697, 7.512, 9.632], [8.988, 4.465, 5.989], [0.73, 4.302, 11.06], [6.114, 4.592, 11.381], [3.885, 2.397, 23.091], [9.957, 7.031, 16.301], [2.596, 4.15, 23.461], [5.082, 0.91, 16.848], [1.22, 4.149, 21.991], [0.098, 9.399, 21.694], [7.877, 5.892, 21.5], [7.872, 9.394, 21.5], [6.074, 5.778, 17.898], [3.882, 9.397, 23.091], [7.797, 7.783, 17.83], [5.351, 5.898, 21.693], [5.036, 7.647, 23.512], [8.313, 0.702, 18.158], [2.624, 9.397, 21.508], [7.472, 6.031, 19.342], [1.829, 5.388, 11.647], [2.099, 6.908, 16.12], [1.285, 2.525, 17.756], [7.842, 7.646, 23.452], [6.549, 0.634, 19.914], [7.492, 3.084, 13.802], [1.219, 7.65, 21.992], [1.614, 8.676, 17.465], [2.591, 0.647, 23.462], [2.677, 2.38, 19.313], [3.836, 5.946, 16.236], [3.888, 5.897, 23.089], [9.677, 9.346, 18.896], [6.471, 4.148, 21.986], [0.32, 0.488, 16.482], [10.282, 7.65, 23.516], [5.038, 4.148, 23.513], [2.594, 7.65, 23.464], [1.354, 0.572, 19.733], [1.386, 3.934, 19.899], [9.13, 9.397, 23.083], [2.628, 5.901, 21.507], [0.1, 2.399, 21.695], [5.346, 9.399, 21.696], [6.582, 7.747, 19.911], [9.132, 2.398, 23.084], [4.996, 4.173, 17.06], [10.312, 0.855, 18.344], [5.034, 0.648, 23.515], [0.269, 4.308, 18.355], [7.84, 0.65, 23.448], [10.281, 0.648, 23.512], [2.679, 9.23, 19.258], [9.414, 2.794, 18.822], [7.843, 4.15, 23.461], [6.155, 9.724, 17.538], [6.464, 0.649, 21.983], [7.874, 2.406, 21.5], [7.591, 9.495, 19.15], [0.103, 5.9, 21.7], [10.285, 4.146, 23.514], [3.873, 3.703, 18.594], [1.217, 0.649, 21.99], [9.132, 5.896, 23.086], [7.046, 0.933, 15.35], [9.45, 5.834, 18.948], [6.466, 7.649, 21.982], [5.768, 7.782, 15.339], [5.661, 7.706, 17.317], [1.579, 2.025, 14.066], [1.302, 7.846, 19.852], [2.626, 2.395, 21.509], [10.474, 7.557, 18.346], [5.348, 2.399, 21.695], [7.462, 2.318, 19.248], [3.653, 0.668, 18.402], [8.711, 5.442, 14.477], [0.602, 2.389, 15.858], [6.21, 2.578, 17.681], [4.904, 6.07, 14.562], [1.074, 7.876, 13.246], [2.126, 0.501, 11.603], [1.317, 5.983, 17.751], [8.345, 9.049, 15.494], [3.623, 4.104, 13.32], [2.013, 10.03, 15.996], [9.602, 1.959, 14.414], [4.052, 8.159, 18.424], [3.843, 0.137, 15.512], [3.589, 2.356, 14.093], [4.497, 9.14, 13.417], [6.863, 4.175, 19.852]]}, "structure_after_r2SCAN": {"cell_angstrom": [10.5, 10.5, 29.0], "elements": "O O O O O O O O Si O Si O O O Si O Si O O Si O Si O O Si Si Si O O O Si O O O Si O Si O O O Si O O O O O O O O Si Si Si Si O Si O O O O Si O O Si O Si O Si O O O Si Si Hf O O Hf Hf O O O O Hf O O O O O Hf O Hf O O O O Hf O O Hf O Hf O Hf O O O O O O Hf O O O O Hf Hf Hf O Hf O O Hf O O O Hf O Hf O O O Hf Hf O O Hf O Hf O O O Hf O Hf O O Mg O Mg Mg Mg O Ba O Mg O O O Mg Ba O", "tags": "0010101011011011001010000001111001010101011010001010001011110011101010112121222212122121111211212112121222112222121121221121221221221121111212111111111111111111", "positions_angstrom": [[5.346, 7.885, 5.803], [6.791, 5.822, 6.204], [6.121, 0.521, 10.528], [0.037, 2.566, 7.019], [4.574, 5.142, 10.97], [3.437, 4.273, 8.438], [1.034, 6.13, 14.391], [1.665, 0.792, 6.051], [3.387, 5.257, 12.178], [0.064, 0.814, 11.93], [1.586, 2.216, 6.813], [7.218, 4.929, 10.163], [2.288, 8.454, 14.712], [2.336, 8.826, 7.55], [7.235, 10.184, 9.666], [1.7, 3.207, 10.29], [7.77, 0.373, 6.652], [4.191, 5.452, 6.18], [6.584, 5.271, 12.679], [1.474, 7.513, 8.026], [4.096, 1.127, 12.201], [8.383, 5.905, 6.473], [7.542, 0.557, 8.247], [5.347, 9.317, 8.0], [9.937, 8.491, 6.263], [5.214, 8.133, 9.114], [2.143, 9.734, 6.188], [0.024, 3.478, 12.231], [2.211, 8.892, 11.949], [4.102, 8.241, 10.247], [9.31, 10.156, 11.972], [5.153, 6.782, 8.199], [8.458, 3.424, 8.339], [4.195, 2.245, 9.866], [2.932, 2.97, 9.253], [2.326, 10.246, 9.871], [5.375, 6.476, 6.602], [3.751, 6.598, 12.994], [8.534, 5.994, 8.098], [4.336, 2.669, 15.687], [9.028, 3.075, 6.841], [6.398, 4.713, 15.147], [9.965, 4.833, 10.078], [8.937, 9.77, 6.353], [10.378, 4.225, 15.887], [9.098, 7.178, 5.727], [3.725, 9.862, 5.747], [1.899, 6.135, 7.246], [8.66, 10.093, 10.487], [8.52, 4.809, 9.209], [10.149, 5.646, 15.084], [2.922, 4.879, 7.007], [5.168, 9.394, 6.371], [10.449, 7.977, 7.718], [7.947, 1.562, 14.0], [0.84, 8.941, 5.484], [6.681, 8.603, 9.78], [9.856, 8.878, 12.759], [8.107, 0.376, 12.866], [0.19, 2.071, 12.988], [6.382, 10.398, 5.938], [2.355, 1.893, 8.2], [2.516, 8.755, 10.349], [6.031, 2.958, 11.454], [7.424, 4.578, 13.936], [8.192, 1.866, 6.144], [5.114, 1.688, 11.046], [2.261, 3.598, 6.215], [1.7, 7.518, 9.624], [8.988, 4.465, 5.989], [0.723, 4.311, 11.002], [6.067, 4.568, 11.267], [3.832, 2.347, 22.72], [9.779, 6.97, 15.972], [2.543, 4.1, 23.09], [5.128, 0.878, 16.54], [1.167, 4.099, 21.62], [0.045, 9.349, 21.323], [7.824, 5.842, 21.129], [7.819, 9.344, 21.129], [6.16, 5.771, 17.573], [3.829, 9.347, 22.72], [8.064, 7.739, 17.704], [5.298, 5.848, 21.322], [4.983, 7.597, 23.141], [8.292, 0.646, 17.786], [2.571, 9.347, 21.137], [7.498, 5.992, 19.037], [1.814, 5.401, 11.555], [2.385, 7.017, 16.091], [1.352, 2.5, 17.412], [7.789, 7.596, 23.081], [6.54, 0.61, 19.558], [7.559, 3.031, 13.507], [1.166, 7.6, 21.622], [1.384, 8.794, 17.192], [2.538, 0.597, 23.091], [2.697, 2.338, 18.963], [3.979, 5.826, 15.996], [3.835, 5.847, 22.718], [9.685, 9.396, 18.679], [6.418, 4.099, 21.615], [0.32, 0.494, 16.129], [10.229, 7.6, 23.145], [4.985, 4.098, 23.142], [2.541, 7.6, 23.093], [1.362, 0.496, 19.364], [1.398, 3.896, 19.538], [9.077, 9.347, 22.712], [2.574, 5.851, 21.136], [0.047, 2.349, 21.324], [5.293, 9.349, 21.325], [6.44, 7.708, 19.493], [9.079, 2.348, 22.713], [5.07, 4.119, 16.835], [10.295, 0.805, 17.978], [4.981, 0.598, 23.144], [0.288, 4.288, 18.005], [7.788, 0.6, 23.078], [10.228, 0.598, 23.142], [2.502, 9.191, 18.896], [9.449, 2.737, 18.443], [7.79, 4.1, 23.09], [6.157, 9.589, 17.247], [6.41, 0.599, 21.612], [7.821, 2.356, 21.129], [7.617, 9.467, 18.87], [0.05, 5.85, 21.329], [10.232, 4.097, 23.144], [3.957, 3.658, 18.386], [1.164, 0.599, 21.62], [9.079, 5.846, 22.715], [6.983, 0.916, 15.088], [9.456, 5.719, 18.645], [6.413, 7.599, 21.612], [5.882, 7.683, 15.103], [5.598, 7.639, 17.052], [1.599, 1.889, 13.756], [1.223, 7.787, 19.492], [2.573, 2.345, 21.138], [10.274, 7.544, 17.955], [5.295, 2.349, 21.324], [7.505, 2.276, 18.915], [3.65, 0.598, 18.034], [8.845, 5.358, 14.099], [0.653, 2.385, 15.565], [6.252, 2.496, 17.365], [5.054, 5.952, 14.318], [1.18, 7.798, 13.199], [2.16, 0.494, 11.607], [1.245, 6.031, 17.4], [8.3, 8.981, 15.182], [3.607, 3.992, 13.112], [2.063, 10.086, 15.716], [9.601, 1.885, 14.207], [3.716, 8.022, 17.626], [3.882, 0.221, 15.14], [3.63, 2.234, 13.916], [4.588, 9.066, 13.204], [6.857, 4.123, 19.482]]}, "run_times": ["melt and quench of 2 cells with the learned potential PET-MAD, 64 runs (160 atoms): 1,922 to 4,741 s each on 4 vCPUs (AMD EPYC, Intel Xeon).", "r²SCAN relaxation, 128 runs (160 atoms): 96 to 1,049 s each on 16 vCPUs (AMD EPYC, Intel Xeon).", "HSE06 single point, 4 runs (160 atoms): 416 to 700 s each on 16 vCPUs (AMD EPYC, Intel Xeon)."]}